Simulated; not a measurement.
{"formula": "Ca4Hf4O11", "space_group": "Pm", "property": "Seebeck coefficient against doping and temperature", "of": {"carriers": "electrons"}, "method": {"name": "Boltzmann equation at a constant relaxation time, on r²SCAN's bands with spin–orbit coupling", "program": "The DFT code and BoltzTraP2 26.3.1", "known_error": "In our tests on 18 doped crystals with gaps under 1 eV in r²SCAN, it missed 76 measured coefficients by 24 μV/K in the median, and nine in ten by under 100."}, "notes": ["BoltzTraP2 interpolated the bands from 200 k-points that symmetry leaves distinct, and misses further points near the edges by about 1 meV.", "Each mass is that of one parabolic band with as many electrons and the same conductivity or Seebeck coefficient. Those are of the electrons alone, and count the undoped crystal's own among them.", "The values without an axis are for grains of all orientations side by side. In so low a symmetry the axes are the conductivity's principal ones, which are found anew at each doping and temperature.", "While one sign of carrier conducts, the coefficient depends on how the relaxation time changes with energy, and not on its length. The second set of values has scattering in proportion to the density of states, which in doped crystals missed measurements by more, nearly always falling short, and sometimes had the wrong sign.", "The highest power factor is sought among the dopings of 10¹⁷ to 10²¹ per cm³ that give the coefficient the carriers' own sign, and leave the Fermi level within 0.5 eV of the gap.", "Doping only moves the Fermi level in the static crystal's bands, which is crude at 10²¹ per cm³. Phonon drag and polarons are left out, and whether the crystal can be so doped or so heated isn't calculated."], "caution": "Some of these results are doubtful; see the notes after them.", "structure": {"cell": {"a": 5.575, "b": 7.962, "c": 5.728, "beta": 89.97}, "sites": [["Ca", "1a", 0, 0, 0], ["Ca", "1a", 0.4799, 0, 0.4953], ["Ca", "1b", 0.4967, 0.5, 0.5778], ["Ca", "1b", 0.9656, 0.5, 0.0968], ["Hf", "2c", 0.4896, 0.2503, 0.0442], ["Hf", "2c", 0.989, 0.2503, 0.547], ["O", "1a", 0.5932, 0, 0.0866], ["O", "1a", 0.8892, 0, 0.5868], ["O", "1b", 0.0859, 0.5, 0.5077], ["O", "2c", 0.1902, 0.1968, 0.2475], ["O", "2c", 0.293, 0.1988, 0.7482], ["O", "2c", 0.69, 0.2998, 0.344], ["O", "2c", 0.789, 0.3025, 0.8454]], "relaxed_in": "r²SCAN", "starting_structure": "a calculated one from the Open Quantum Materials Database"}, "values": {"net_doping_per_cm3": [1e+18, 1e+19, 1e+20, 1e+21], "seebeck_coefficient_microvolt_per_K": {"300 K": [-505, -310, -134, -47], "600 K": [-606, -409, -221, -89], "900 K": [-458, -474, -285, -127]}, "seebeck_coefficient_with_scattering_by_density_of_states_microvolt_per_K": {"300 K": [-448, -254, -87, 22], "600 K": [-537, -340, -152, -2], "900 K": [-258, -391, -202, -35]}, "seebeck_coefficient_by_axis_microvolt_per_K": {"best conducting": {"300 K": [-503, -307, -132, -46], "600 K": [-602, -405, -216, -82], "900 K": [-568, -468, -276, -115]}, "second": {"300 K": [-514, -319, -143, -42], "600 K": [-614, -418, -228, -82], "900 K": [-206, -469, -284, -115]}, "third": {"300 K": [-504, -308, -132, -62], "600 K": [-615, -418, -234, -142], "900 K": [-442, -518, -333, -197]}}, "conductivity_over_relaxation_time_1e18_per_ohm_m_s": {"300 K": [0.033, 0.32, 3.0, 20], "600 K": [0.027, 0.27, 2.6, 17], "900 K": [0.028, 0.21, 2.0, 15]}, "conductivity_over_relaxation_time_by_axis_1e18_per_ohm_m_s": {"best conducting": {"300 K": [0.069, 0.69, 6.3, 39], "600 K": [0.056, 0.56, 5.3, 34], "900 K": [0.052, 0.43, 4.1, 29]}, "second": {"300 K": [0.018, 0.18, 1.8, 14], "600 K": [0.017, 0.17, 1.6, 12], "900 K": [0.022, 0.13, 1.3, 9.5]}, "third": {"300 K": [0.01, 0.1, 0.93, 5.8], "600 K": [0.0084, 0.084, 0.8, 6.3], "900 K": [0.01, 0.075, 0.73, 6.6]}}, "undoped_seebeck_coefficient_microvolt_per_K": {"600 K": 104, "900 K": 92}, "undoped_seebeck_coefficient_with_scattering_by_density_of_states_microvolt_per_K": {"600 K": 386, "900 K": 280}, "undoped_seebeck_coefficient_by_axis_microvolt_per_K": {"best conducting": {"600 K": -302, "900 K": -237}, "second": {"600 K": 517, "900 K": 410}, "third": {"600 K": 304, "900 K": 157}}, "undoped_conductivity_over_relaxation_time_1e18_per_ohm_m_s": {"600 K": 0.00055, "900 K": 0.02}, "undoped_conductivity_over_relaxation_time_by_axis_1e18_per_ohm_m_s": {"best conducting": {"600 K": 0.00078, "900 K": 0.026}, "second": {"600 K": 0.00065, "900 K": 0.025}, "third": {"600 K": 0.00023, "900 K": 0.0083}}, "undoped_carriers_of_each_sign_per_cm3": {"600 K": 8700000000000000.0, "900 K": 3.9e+17}, "fermi_level_above_the_conduction_band_bottom_eV": {"300 K": [-0.09, -0.03, 0.06, 0.24], "600 K": [-0.24, -0.12, 0.02, 0.21], "900 K": [-0.41, -0.24, -0.05, 0.18]}, "conductivity_mass_in_electron_masses": {"300 K": [0.87, 0.87, 0.93, 1.4], "600 K": [1.0, 1.0, 1.1, 1.6], "900 K": [1.3, 1.3, 1.4, 1.9]}, "seebeck_mass_in_electron_masses": {"300 K": [1.1, 1.1, 1.1, 1.6], "600 K": [1.2, 1.2, 1.2, 1.6], "900 K": [1.4, 1.4, 1.4, 1.6]}, "highest_power_factor_over_relaxation_time_1e10_W_per_m_K2_s": {"300 K": 5.4, "600 K": 15, "900 K": 25}, "doping_at_that_power_factor_per_cm3": {"300 K": 1e+20, "600 K": 4e+20, "900 K": 7e+20}, "seebeck_coefficient_at_that_power_factor_microvolt_per_K": {"300 K": -136, "600 K": -132, "900 K": -149}, "gap_of_these_bands_eV": 0.93}, "ground_state": {"method": "r²SCAN", "program": "dft", "energy_above_hull_meV_per_atom": 68, "magnetic_order": "none"}, "notes_on_the_results": {"notes": ["The undoped crystal's own electrons and holes change the coefficient by 10 μV/K or more up to 10¹⁸ per cm³ at 900 K, and the second set's often at heavier doping and lower temperature too. Those values hang on the gap, and on giving electrons and holes the same relaxation time. r²SCAN usually makes a gap too narrow. HSE06 gives these bands a gap of 1.52 eV.", "The bands have a gap of 0.93 eV, against a gap of 0.93 eV without spin–orbit coupling.", "Within 0.3 eV of their bottom, the conduction bands have minima at the zone-boundary point k = (0.5, 0.5, 0.5) (one valley) and at Γ (one valley, in one spin–orbit branch, 0.26 eV higher). Here k is in the reciprocal axes of the conventional cell. Valleys with a barrier of under 15 meV between them count as one. Where the coupling parts the spins, a valley that is named for a point may lie beside it.", "The undoped values hang on the gap, and the coefficient above all on the assumption that electrons and holes have the same relaxation time. At 600 K they hold only for a perfect crystal, since a real one's defects can outnumber so few carriers. At 300 K the gap is too wide for the sums to give them.", "The remaining notes are on the crystal's structure and ground state.", "At its size, the gap in r²SCAN is typically 20 to 40% too narrow, by our tests, and can be under half the real one."]}, "run_times": {"this_property": ["r²SCAN+SOC single point with band energies, 3 runs (19 atoms, 72 k-points): from 74 s (bands at 52 k-points) to 2.3 min (bands at 120 k-points) on 16 vCPUs (AMD EPYC), summing to 4.8 min.", "BoltzTraP2, band interpolation and Boltzmann transport (19 atoms, 14 bands, 200 irreducible k-points): 6 s on 4 vCPUs (AMD EPYC).", "BoltzTraP2, band interpolation and search for valleys (19 atoms, 14 bands, 200 irreducible k-points): 3 s on 4 vCPUs (AMD EPYC).", "Together these used 77 vCPU-minutes."]}}